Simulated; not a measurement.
{"formula": "MgRu2Sn", "space_group": "P4/mmm", "property": "orbital make-up of the electronic states", "method": {"name": "r²SCAN, with Löwdin's projections of the states", "program": "our DFT code", "known_error": "In our tests on 61 crystals, our DFT code and VASP agreed within 0.05 eV on a centre and 1 point on a share nine times in ten, but another choice of orbitals often changes a share by 10 to 60% of itself, and typically moves a centre by 0.1 eV, or by 0.3 for an early metal's d and 0.7 for a metal's p."}, "notes": ["Our DFT code projects the states on free atoms' orbitals, made orthogonal by Löwdin's method, and our own script averages over energy, so counts and shares are approximate.", "A shell's centre is the mean energy of the middle 80% of its filled states, over all its element's atoms, and its marks are the means around their 10% and 90% points. Its count includes its share of the bonds, so a formally empty shell has one too.", "Energies are from the Fermi level, and states are counted down to −12 eV, or −17 for Sn 5s and Sn 5p. A shell may have gaps between its marks, so its centre is a mean and needn't be a level. Weight in a distant band can pull a mark far out, and the centre too.", "Densities of states are of both spins, and are converged to about 5%, except beside narrow peaks and in dips. Those at the Fermi level are averaged over about 0.1 eV, so beside a steep edge they take in its tail.", "The rest of the states lies in shells that aren't named, such as most elements' outer s, or in no orbital, as between the atoms. Most metals' empty p shells aren't projected on, so their neighbours' counts and shares take in part of that weight.", "These states are calculated without spin–orbit coupling, which would split Sn 5p."], "caution": "The crystal's structure or ground state is in some doubt; see the notes after the results.", "structure": {"cell": {"a": 4.42, "c": 3.193}, "sites": [["Mg", "1a", 0, 0, 0], ["Ru", "2e", 0, 0.5, 0.5], ["Sn", "1c", 0.5, 0.5, 0]], "relaxed_in": "r²SCAN", "starting_structure": "a calculated one from the Open Quantum Materials Database"}, "values": {"filled_shells": {"Ru 4d": {"electrons_per_atom": 7.8, "centre_eV": -1.69, "lower_mark_eV": -3.9, "upper_mark_eV": -0.4}, "Sn 5s": {"electrons_per_atom": 1.2, "centre_eV": -8.27, "lower_mark_eV": -9.7, "upper_mark_eV": -4.9}, "Sn 5p": {"electrons_per_atom": 2.7, "centre_eV": -3.74, "lower_mark_eV": -6.1, "upper_mark_eV": -1.3}}, "states_at_the_fermi_level_per_eV_per_atom": 0.91, "mean_states_per_eV_per_atom_in_ranges_from_the_fermi_level": {"−1.5 to 0 eV": 1.41, "−0.3 to 0 eV": 1.14, "0 to 0.3 eV": 0.7, "0 to 1.5 eV": 0.32}, "shares_at_the_fermi_level_percent": {"Ru 4d": 87, "Sn 5p": 5, "Sn 5s": 1, "the rest": 8}, "states_at_the_fermi_level_per_eV_per_atom_of_its_element": {"Ru 4d": 1.59, "Sn 5s": 0.018, "Sn 5p": 0.17}}, "ground_state": {"method": "r²SCAN", "program": "our DFT code", "energy_above_hull_meV_per_atom": 80, "magnetic_order": "ferromagnetic", "kind_of_order_is_decided_in_this_method": false}, "notes_on_the_results": {"notes": ["Within 1.5 eV of the Fermi level the density of states, per eV and atom and averaged over about 0.1 eV, is highest (1.89) at −0.70 eV. It stays above half of that from −1.78 to −0.03 eV, which reaches beyond those 1.5 eV. Within 1.5 eV of the Fermi level it is lowest (0.16) at +1.15 eV.", "The remaining notes are on the crystal's structure and ground state.", "Another structure of this formula, one from the Materials Project in space group Fm-3m, lies 38 meV per atom below the crystal.", "The magnetic order is undecided, since the lowest states are too close to rank with confidence. DFT often gives a metal weak moments that the real one lacks, so this one's may not be real.", "Spin–orbit coupling takes the ground state's largest spin moment from 0.18 to 0.10 μB."]}, "run_times": {"this_property": ["Our DFT code, r²SCAN single point with density of states (4 atoms, 704 k-points, 4,725-point k-mesh for the density of states, spin-polarised): 61 s on 4 vCPUs (Intel Xeon)."]}}